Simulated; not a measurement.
{"formula": "Ba2GeO4", "space_group": "P2_1/c", "property": "band gap", "method": {"name": "HSE06, without phonons or spin–orbit coupling, but for the values that name the coupling", "program": "dft", "known_error": "In our tests on crystals other than halides to which it gave 4 to 6 eV, HSE06 missed 14 measured band gaps by 0.4 eV on average, nearly always too narrow, and 28 edges of absorption by as much, either way."}, "notes": ["Coordinates of k are in the reciprocal axes of the conventional cell."], "structure": {"cell": {"a": 9.049, "b": 11.055, "c": 11.087, "beta": 95.42}, "sites": [["Ba", "4e", 0.0786, 0.0722, 0.2946], ["Ba", "4e", 0.1908, 0.0818, 0.9307], ["Ba", "4e", 0.3387, 0.0835, 0.5885], ["Ba", "4e", 0.366, 0.7077, 0.5697], ["Ge", "4e", 0.0267, 0.702, 0.9253], ["Ge", "4e", 0.4449, 0.0748, 0.2004], ["O", "4e", 0.0591, 0.1434, 0.7124], ["O", "4e", 0.0881, 0.647, 0.4125], ["O", "4e", 0.1185, 0.2043, 0.4788], ["O", "4e", 0.17, 0.6077, 0.9906], ["O", "4e", 0.2721, 0.0064, 0.1527], ["O", "4e", 0.4231, 0.0392, 0.8216], ["O", "4e", 0.4541, 0.1081, 0.3574], ["O", "4e", 0.4673, 0.2013, 0.1081]], "relaxed_in": "r²SCAN", "starting_structure": "a calculated one from the Materials Project"}, "values": {"band_gap_eV": 5.17, "gap_type": "indirect", "valence_top_at": "zone-boundary point k = (0.5, 0, 0)", "conduction_bottom_at": "Γ", "least_direct_gap_eV": 5.23, "least_direct_gap_at": "Γ", "band_gap_with_spin_orbit_eV": 5.17}, "ground_state": {"method": "r²SCAN", "program": "dft", "energy_above_hull_meV_per_atom": 56, "band_gap_eV": 4.14, "magnetic_order": "none"}, "notes_on_the_results": {"notes": ["Spin–orbit coupling doesn't change the gap in r²SCAN on this structure, and so is taken not to change HSE06's.", "The remaining notes are on the crystal's structure and ground state.", "The crystal lies 56 meV per atom above another structure of this formula, one from the Materials Project in space group P2_1/c too but with its atoms arranged differently."]}, "run_times": {"this_property": ["HSE06 single point with band energies (56 atoms, 6 k-points, bands at 6 k-points): 59 s on 32 vCPUs (AMD EPYC).", "r²SCAN+SOC single point with band energies (56 atoms, 12 k-points, with a search for the band edges over many further k-points): 2.0 min on 16 vCPUs (AMD EPYC).", "Together these used 63 vCPU-minutes.", "Of these, the runs added for a study of the band edges with spin–orbit coupling (methods run: r²SCAN+SOC) used 32 vCPU-minutes.", "A calculation may also rest on runs that weren't added for it."]}}